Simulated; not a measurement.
{"formula": "V2MoMn", "space_group": "Fm-3m", "property": "magnetic ground state among collinear orders", "method": {"name": "r²SCAN", "program": "dft", "known_error": "On metals of V to Ni other than oxides and halides in our tests, it told rightly whether a magnet has a net moment or is an antiferromagnet in 82 of 96, made strong magnets' net moments 14% too large on average, and gave moments to 13 of 22 that have no magnetic order. Its competing phases and elements may have used any of our builds. Put on one zero, their energies agreed within 0.13 meV per atom in nine of ten, but about one magnetic run in fifty ended in another state."}, "notes": ["The moments are spins alone, and a site's is that within a sphere whose radius is about 0.4 of its atom's shortest bond.", "Moments that are too large can reverse the polarisation's sign, as they do in iron.", "In our tests r²SCAN made most magnetic metals' net moments too large, a few by over half. A weak moment can be several times too large, and even a large one may not be real."], "caution": "Some of these results are doubtful; see the notes after them.", "values": {"magnetic_order": "ferrimagnetic", "kind_of_order_is_decided_in_this_method": true, "net_moment_μB_per_formula_unit": 0.46, "magnetisation_T": 0.098, "site_moments_μB": {"V": -1.23, "Mo": 0.6, "Mn": 2.62}, "spin_polarisation_at_fermi_level_percent": -23, "list_of_orders": [{"order": "the ground state's order (spins opposed in all of the Mn–V pairs at 2.61 Å and none of the Mn–Mn pairs at 4.26 Å)", "energy_meV_per_magnetic_atom": 0}, {"order": "spins opposed in 3/4 of the Mn–V pairs at 2.61 Å and half of the Mn–Mn pairs at 4.26 Å (0.5 μB on V and 2.0 μB on Mn)", "energy_meV_per_magnetic_atom": 110}, {"order": "spins opposed in 2/3 of the Mn–Mn pairs at 4.26 Å (no moment on V and 1.9 μB on Mn)", "energy_meV_per_magnetic_atom": 116}]}, "structure": {"cell": {"a": 6.025}, "sites": [["V", "8c", 0.25, 0.25, 0.25], ["Mo", "4a", 0, 0, 0], ["Mn", "4b", 0.5, 0.5, 0.5]], "relaxed_in": "r²SCAN", "starting_structure": "a calculated one from the Alexandria database"}, "ground_state": {"method": "r²SCAN", "program": "dft", "energy_above_hull_meV_per_atom": 27}, "notes_on_the_results": {"notes": ["By their coarse meshes of k-points, the list's energies can be several meV off.", "The polarisation is averaged over about 0.1 eV, and is negative since it favours the minority spin.", "Spins are opposed in all of the Mn–V pairs at 2.61 Å and in none of the V–V pairs at 3.01 Å.", "This is the lowest state found from 14 collinear starts. The list's distances and energies, per V or Mn atom, are from rougher runs with fewer k-points, on the structure relaxed from parallel spins. Some spins of a parallel start turned over by themselves, so there is no relaxed parallel state to compare with. The list leaves out the state without moments, which lies at +129."]}}